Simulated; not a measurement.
{"formula": "Ca2GeO4", "space_group": "I4/mmm", "property": "doping limits", "method": {"name": "r²SCAN supercells of the charged native defects, at one k-point, corrected for their size, and set against HSE06's band edges", "program": "VASP 6.6.1, with our DFT code for the band edges and the permittivity, and pydefect 0.10.1 for the correction", "known_error": "Where two crystals' limits differed by 0.75 eV or more, the one with the lower value had reached the higher measured carrier density in 26 of 26 p-type pairs, mostly against three oxides, and 36 of 47 n-type ones, and in wide gaps the limits can be too hopeful by 0.7 eV or more."}, "notes": ["The limits are from vacancies of Ca, Ge and O; interstitial Ca, Ge and O; the antisites O on Ca, O on Ge, Ca on O, Ge on O, Ge on Ca and Ca on Ge. Net charges are in brackets, with any spin. With its electrons paired, each is taken at its usual charges, or, if it has none, at growing charges of both signs, up to one that is too great for it, and beyond 4 only as far as its ions' full charges lead. Unpaired electrons are tried where one of those states has a level for them. A listed state needn't be the defect's stable one anywhere in the gap, and at a high charge may include carriers that the host traps beside it. The supercell has 63 atoms, and its images lie 9.8 Å apart. There, at one mean-value k-point, away from Γ, VASP relaxed 92 defect structures with PBEsol, and then, with r²SCAN, each defect's best at each charge that it held. A relaxation stops, often at its first step in the second functional, once it is predicted to gain under 4 meV more in the first or 8 meV in the second, and that gain is counted. One that runs out of steps may have up to 50 meV left. The size correction (after Kumagai and Oba) uses a static permittivity of 12 to 25 by axis.", "A limit is the Fermi level at which the first of these native defects costs nothing, and says nothing of whether a dopant dissolves or is shallow.", "The remaining notes are on the crystal's structure and ground state.", "A real form can lie above another if it is made at high pressure or temperature. DFT can also misrank two forms, as r²SCAN puts rutile above anatase, and hcp Co above bcc.", "The gap in r²SCAN is typically 20 to 30% too narrow, by our tests."], "caution": "Some of these results are doubtful; see the notes after them.", "values": {"host_band_gap_eV": 5.08, "p_type_limit_above_valence_band_eV": 0.93, "n_type_limit_below_conduction_band_eV": 1.1, "growth_for_these_limits": "the best for each doping"}, "structure": {"cell": {"a": 3.73, "c": 11.706}, "sites": [["Ca", "4e", 0, 0, 0.3543], ["Ge", "2a", 0, 0, 0], ["O", "4c", 0, 0.5, 0], ["O", "4e", 0, 0, 0.1614]], "relaxed_in": "r²SCAN", "starting_structure": "a calculated one from the Materials Project"}, "ground_state": {"method": "r²SCAN", "program": "our DFT code", "energy_above_hull_meV_per_atom": 99, "magnetic_order": "none"}, "notes_on_the_results": {"notes": ["Aligned by the mean electrostatic potential, HSE06's valence-band top lies 0.77 eV below r²SCAN's, and its conduction-band bottom 0.31 eV above r²SCAN's, whose gap is 4.01 eV with the supercell's settings. The chemical potentials are bounded by the crystal's competing phases, calculated in our DFT code with r²SCAN at 0 K, and by O₂ at 1000 K and 1 bar, with free energies from CODATA and the NIST-JANAF tables. Any lower form of its own formula is ignored. These energies put the crystal 66 meV per atom above its competing phases of other formulas, so it is taken as level with them, which narrows the chemical potentials' range or fixes them. No growth is in equilibrium with so unstable a crystal. Its own atoms' chemical potentials are on average 0.07 eV higher than those that are used, and one element's may be many times that, which could shift a limit either way.", "p-type limit: 0.93 eV, counted from the valence-band top into the gap. With the Fermi level there, the O vacancy (2+) costs nothing. This is with chemical potentials, counted from the elements at 0 K, of −5.34 eV for Ca, −4.31 eV for Ge and −1.10 eV for O, in equilibrium with O₂ gas at 1000 K and 1 bar, solid CaO from the Materials Project and solid Ca₅Ge₃O₁₁ from the Materials Project.", "In that growth, with the Fermi level at the valence-band top, the formation energies, in the order in which the donors would pin it, are −1.86 eV for the O vacancy (2+), −0.44 eV for Ge on Ca (2+), −0.52 eV for interstitial Ge (4+), −0.45 eV for Ge on O (6+), 0.57 eV for Ca on O (4+), 1.65 eV for Ge on O (5+, spin 1/2), 1.13 eV for interstitial Ca (2+), 2.33 eV for Ge on O (4+), 2.44 eV for interstitial Ge (3+, spin 1/2), 2.91 eV for Ca on O (3+, spin 1/2), 1.44 eV for the O vacancy (+, spin 1/2), 5.56 eV for Ge on O (3+, spin 1/2), 4.69 eV for interstitial Ge (2+), 5.22 eV for Ca on O (2+), 3.25 eV for Ge on Ca (+, spin 1/2), 7.38 eV for Ge on O (2+), 3.94 eV for O on Ca (+, spin 1/2), 7.03 eV for O on Ge (+, spin 1/2), 7.71 eV for interstitial Ge (+, spin 1/2), 9.22 eV for Ca on O (+, spin 1/2) and 10.55 eV for Ge on O (+, spin 1/2). For a lower form of Ca on O (4+) there is only a rough estimate from PBEsol, by which it would pin the Fermi level later. Around the O vacancy (2+), its nearest Ge (at first 1.89 Å away) moves about 0.1 Å outwards, and its nearest Ca (at first 2.26 Å away) moves about 0.15 Å outwards.", "n-type limit: 1.10 eV, counted from the conduction-band bottom into the gap. With the Fermi level there, the Ca vacancy (2−) costs nothing. This is with chemical potentials, counted from the elements at 0 K, of −3.18 eV for Ca, 0.00 eV for Ge and −3.26 eV for O, in equilibrium with elemental Ge, solid CaO from the Materials Project and solid Ca₅Ge₃O₁₁ from the Materials Project.", "In that growth, with the Fermi level at the conduction-band bottom, the formation energies, in the order in which the acceptors would pin it, are −2.20 eV for the Ca vacancy (2−), −3.88 eV for the Ge vacancy (4−), −0.54 eV for Ca on Ge (2−), −0.73 eV for the Ge vacancy (3−, spin 1/2), −0.28 eV for interstitial O (2−), −0.20 eV for O on Ge (4−), −0.12 eV for O on Ca (4−), 2.35 eV for O on Ca (3−, spin 1/2), 2.56 eV for O on Ge (3−, spin 1/2), 1.93 eV for O on Ca (2−), 2.14 eV for interstitial O (−, spin 1/2), 4.54 eV for Ge on O (2−), 9.18 eV for Ca on O (4−), 2.99 eV for Ca on Ge (−, spin 1/2), 6.80 eV for O on Ge (2−), 4.84 eV for O on Ca (−, spin 1/2), 5.57 eV for Ge on O (−, spin 1/2) and 10.28 eV for O on Ge (−, spin 1/2). Where a defect costs more at a greater charge, by these energies it never takes that charge with the Fermi level in the gap. For a lower form of O on Ca (4−), O on Ge (6−), Ca on O (2−) and a lower form of Ca on O (4−) there is only a rough estimate from PBEsol, by which each would pin the Fermi level later. Around the Ca vacancy (2−), its 9 nearest O (at first 2.26 to 2.64 Å away) move by up to 0.3 Å outwards.", "HSE06 often falls short in a gap this wide. DD-RSH-CAM, a hybrid whose exact exchange follows the crystal's screening in r²SCAN, puts the band edges 6.6 eV apart, by our DFT code and without spin–orbit coupling. In oxides that is often 0.5 eV or more too wide. With its edges in place of HSE06's, the same defects would give a p-type limit of 1.98 eV and an n-type limit of 1.61 eV. In our tests on four oxides and nitrides, published n-type limits lay within about 0.2 eV of DD-RSH-CAM's, and three p-type ones between the two hybrids'.", "O on Ca (2+) and O on Ge (2+) are left out, since each doesn't hold that charge here, and takes electrons from the valence band or from distant atoms. Ca on O (3−), Ge on O (4−) and Ge on O (3−) are left out, since each doesn't hold that charge here, and gives electrons to the conduction band or to distant atoms. Whether a defect holds a charge was tested only in PBEsol or r²SCAN, so a state that is left out might be held with the Fermi level between r²SCAN's band edge and HSE06's.", "The remaining notes are on the crystal's structure and ground state.", "The crystal lies 99 meV per atom above another structure of this formula, a measured one (COD 2104154) in space group Pnma."]}, "run_times": {"this_property": ["Our DFT code, r²SCAN single point (7 atoms, 100 k-points): 5 s on 4 vCPUs (AMD EPYC).", "Our DFT code, HSE06 single point with band energies (7 atoms, 75 k-points, bands at 3 k-points): 16 s on 16 vCPUs (AMD EPYC).", "Our DFT code, r²SCAN single point with band energies (7 atoms, 243 k-points, bands at 4 k-points): 4 s on 4 vCPUs (AMD EPYC).", "Our DFT code, r²SCAN DFPT Γ-point phonons, permittivity and Born charges with their ground state (7 atoms, 100 k-points, further k-points of its own for the field's response): 20 s on 4 vCPUs (AMD EPYC).", "pydefect, finite-size charge corrections, 131 runs: 2 to 3 s each on 4 vCPUs (AMD EPYC), summing to 6.0 min.", "Our DFT code, r²SCAN DFPT permittivity and Born charges with their ground state (7 atoms, 100 k-points, further k-points of its own for the field's response): 10 s on 4 vCPUs (AMD EPYC).", "Our DFT code, RPA@r²SCAN dielectric matrix at one q-point with its ground state (7 atoms, 9 k-points, 731 empty bands, 150 eV screening cutoff): 8 s on 4 vCPUs (AMD EPYC).", "Our DFT code, DD-RSH-CAM single point (7 atoms, 75 k-points): 11 s on 16 vCPUs (AMD EPYC).", "Our DFT code, DD-RSH-CAM's screened stand-in single point with band energies (7 atoms, 75 k-points, bands at 3 k-points): 21 s on 16 vCPUs (AMD EPYC).", "Its runs, timed or not, include those on the perfect crystal, and any on an element, but not those behind its hull of competing phases."]}}